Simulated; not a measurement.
{"material": "Zn(0001) on Li₃PO₄(110) (lithiophosphate structure)", "family": "metal films on oxides and halides", "design": {"metal": "Zn(0001)", "substrate": "Li3PO4(110)"}, "interface": "Zn(0001) on Li₃PO₄(110) (lithiophosphate structure)", "metal_structure": "hcp", "model": "A clean film on a clean face, at 0 K. It is strained to a common cell with at least six of its atoms to a layer, and never to a smaller one or a multiple of that, even where the two lattices match, so it usually meets the face at many different sites. The work of adhesion is the work to part them, or twice the metal's surface energy if that is less. The contact angle follows from it by the Young–Dupré equation.", "method": "r²SCAN+rVV10 with PAW at 450 eV, in the DFT code. The learned potential PET-MAD searched for the face's reconstruction and the film's placing, and DFT relaxed the lowest that it found, with the ceramic's lower half held and the film's outer layers rigid. There is no dipole correction. Each material's crystal and surface energy, and an insulator's band edges, were calculated once beforehand, and aren't among this design's timed runs.", "check_against_measurements": {"summary": "The work of adhesion was compared with published wetting, mostly read at second hand (Harding 1970, Ogino 1973, Li 1992, Gladkikh 2015, and others). Nearly all is of liquid drops, whose works were divided by 0.78, the median ratio of the liquids' measured tensions to the calculated surface energies. On 46 pairs, changes were 0.73 J/m² off, against 0.84 for predicting none, but changes of substrate alone were no better than predicting none, and Fe, Co and Ni on silica came out about 1 J/m² too low. So the least change is supported only for a change of metal. A single contact angle, fitted to all pairs, does better, at 0.60. Pairs that reacted in the laboratory were left out, though some are allowed here, such as Ti on MgO. The angle was not scored, and the height and the barrier are unchecked. Three pairs that were found later, on Y₂O₃ and BaTiO₃, were missed by 0.4 to 0.6 J/m², and leave those figures nearly as they are. Only 16 of the listed crystals were compared, so the rest are unchecked, as are films of Sb, Bi and compounds.", "properties": {"work of adhesion": {"bar": "missed, with an error in a change of 0.73 J/m² where at most 0.45 was allowed, and 73% of signs right where 80% were needed", "least_change_taken_as_resolved": "0.8 J/m²"}}, "failed": {"a work of adhesion's change between two substrates": "an error in a change of 0.68 J/m², against a bar of 0.45 and 0.60 for predicting no change"}}, "known_limit": "The work to part is the strained film's, while the metal's surface energy is the unstrained one. The contact angle, the cap on the work of adhesion and any interface energy therefore mix the two, and may be biased where the strain changes the film's area by over 5%, as it does in this cell. The size of that bias wasn't calculated.", "work_of_adhesion_J_per_m2": 0.4, "work_to_part_J_per_m2": 0.4, "work_to_part_before_sides_relax_J_per_m2": 0.51, "work_to_part_by_PET_MAD_J_per_m2": 0.21, "given_back_as_sides_relax_J_per_m2": {"film": 0.08, "ceramic": 0.03}, "contact_angle_degrees": 108, "metal_surface_energy_J_per_m2": 0.58, "ceramic_surface_energy_mean_of_both_faces_J_per_m2": 0.68, "first_layer_above_highest_ceramic_atom_angstrom": 2.53, "first_layer_to_nearest_ceramic_atom": {"Zn–Li": {"least_angstrom": 2.85, "mean_angstrom": 3.27, "film_atoms": 6, "film_atoms_near_the_least": 3, "near_means_within_angstrom": 0.35}, "Zn–O": {"least_angstrom": 2.17, "mean_angstrom": 3.32, "film_atoms": 6, "film_atoms_near_the_least": 1, "near_means_within_angstrom": 0.35}, "Zn–P": {"least_angstrom": 3.37, "mean_angstrom": 4.35, "film_atoms": 6, "film_atoms_near_the_least": 1, "near_means_within_angstrom": 0.35}}, "in_the_top_angstrom_of_a_cell_of_the_bare_face": "3 Li and 3 O", "area_angstrom2": 38.4, "film_principal_strains": [0.0619, 0.016], "angle_as_laid_between_film_shortest_in_plane_bond_and_face_shortest_repeat_degrees": 28.9, "k_mesh": [5, 3, 1], "electron_barrier_with_HSE06_edges_eV": 4.56, "ceramic_HSE06_gap_on_its_mesh_eV": 8.09, "barrier_range_over_the_middle_atoms_eV": 0.2, "barrier_definition": "The bulk's HSE06 conduction edge, lined up on the electrostatic potential at the slab's middle atoms, less the slab's r²SCAN+rVV10 Fermi level. The range is the span of those atoms' line-ups. That span is between single sites of a thin, relaxed slab, and isn't the mean's error. In 173 test designs the innermost atoms alone moved the mean by at most about 0.25 eV.", "bulk_HSE06_and_r2SCAN_edges_seconds_on_16_CPUs": 37, "crystals": ["Li₃PO₄ is indexed in Pmn21, with a = 6.056 Å, b = 5.193 Å, c = 4.814 Å, as DFT relaxed it. It started from the Crystallography Open Database's entry 9012500, which PET-MAD relaxed first."], "structure_relaxed_by_PET_MAD": {"cell_angstrom": [[0.0, 4.814, 0.0], [-7.978, 0.0, 0.0], [0.0, 0.0, 31.426]], "elements": ["Li", "O", "Li", "O", "Li", "O", "P", "O", "O", "P", "O", "Li", "O", "Li", "O", "Li", "Li", "O", "Li", "O", "Li", "O", "P", "O", "O", "P", "O", "Li", "O", "Li", "O", "Li", "Li", "O", "Li", "O", "Li", "O", "P", "O", "O", "P", "O", "Li", "O", "Li", "O", "Li", "Zn", "Zn", "Zn", "Zn", "Zn", "Zn", "Zn", "Zn", "Zn", "Zn", "Zn", "Zn", "Zn", "Zn", "Zn", "Zn", "Zn", "Zn", "Zn", "Zn", "Zn", "Zn", "Zn", "Zn"], "positions_angstrom": [[-0.429, 2.362, 5.5], [-0.697, 0.496, 5.542], [-6.888, 4.764, 5.764], [-6.638, 2.904, 5.896], [-3.347, 2.373, 6.387], [-3.081, 0.528, 6.429], [-1.663, 4.804, 6.629], [-1.699, 3.248, 6.589], [-6.134, 0.833, 7.226], [-6.155, 2.376, 7.259], [-4.726, 2.889, 7.559], [-4.468, 0.008, 7.633], [-1.143, 0.432, 8.03], [-1.027, 2.416, 8.252], [-7.118, 2.849, 8.376], [-7.283, 0.006, 8.583], [-3.927, 2.405, 9.32], [-4.097, 0.448, 9.508], [-2.206, 4.809, 9.596], [-2.061, 2.87, 9.834], [-6.733, 2.399, 10.225], [-6.485, 0.468, 10.342], [-5.052, 4.768, 10.616], [-5.071, 3.226, 10.638], [-1.557, 0.816, 11.188], [-1.577, 2.356, 11.21], [-0.144, 2.87, 11.492], [-7.874, 4.798, 11.588], [-4.568, 0.46, 12.002], [-4.414, 2.398, 12.222], [-2.53, 2.846, 12.326], [-2.696, 4.807, 12.51], [-7.331, 2.401, 13.241], [-7.485, 0.429, 13.429], [-5.595, -0.0, 13.565], [-5.489, 2.84, 13.82], [-2.134, 2.408, 14.19], [-1.895, 0.467, 14.281], [-0.457, 4.777, 14.558], [-0.474, 3.232, 14.61], [-4.906, 0.828, 15.228], [-4.93, 2.375, 15.183], [-3.528, 2.928, 15.406], [-3.232, 4.781, 15.537], [-7.932, 0.506, 15.907], [-7.798, 2.366, 16.145], [-5.899, 2.884, 16.31], [-6.183, 4.809, 16.363], [-1.652, 5.218, 18.952], [-0.314, 7.624, 19.111], [-4.324, 5.195, 19.0], [-2.981, 7.615, 18.921], [-6.955, 5.192, 19.103], [-5.624, 7.555, 18.4], [-2.997, 5.975, 21.285], [-1.675, 8.389, 21.311], [-5.632, 5.97, 21.311], [-4.333, 8.356, 21.234], [-0.334, 5.977, 21.298], [-6.946, 8.356, 21.302], [-1.658, 5.199, 23.556], [-0.328, 7.606, 23.556], [-4.318, 5.199, 23.556], [-2.988, 7.606, 23.556], [-6.977, 5.199, 23.556], [-5.647, 7.606, 23.556], [-2.988, 6.001, 25.926], [-1.658, 8.408, 25.926], [-5.647, 6.001, 25.926], [-4.318, 8.408, 25.926], [-0.328, 6.001, 25.926], [-6.977, 8.408, 25.926]]}, "structure_relaxed_by_DFT": {"cell_angstrom": [[0.0, 4.814, 0.0], [-7.978, 0.0, 0.0], [0.0, 0.0, 31.426]], "elements": ["Li", "O", "Li", "O", "Li", "O", "P", "O", "O", "P", "O", "Li", "O", "Li", "O", "Li", "Li", "O", "Li", "O", "Li", "O", "P", "O", "O", "P", "O", "Li", "O", "Li", "O", "Li", "Li", "O", "Li", "O", "Li", "O", "P", "O", "O", "P", "O", "Li", "O", "Li", "O", "Li", "Zn", "Zn", "Zn", "Zn", "Zn", "Zn", "Zn", "Zn", "Zn", "Zn", "Zn", "Zn", "Zn", "Zn", "Zn", "Zn", "Zn", "Zn", "Zn", "Zn", "Zn", "Zn", "Zn", "Zn"], "positions_angstrom": [[-0.429, 2.362, 5.5], [-0.697, 0.496, 5.542], [-6.888, 4.764, 5.764], [-6.638, 2.904, 5.896], [-3.347, 2.373, 6.387], [-3.081, 0.528, 6.429], [-1.663, 4.804, 6.629], [-1.699, 3.248, 6.589], [-6.134, 0.833, 7.226], [-6.155, 2.376, 7.259], [-4.726, 2.889, 7.559], [-4.468, 0.008, 7.633], [-1.143, 0.432, 8.03], [-1.027, 2.416, 8.252], [-7.118, 2.849, 8.376], [-7.283, 0.006, 8.583], [-3.927, 2.405, 9.32], [-4.097, 0.448, 9.508], [-2.206, 4.809, 9.596], [-2.061, 2.87, 9.834], [-6.733, 2.399, 10.225], [-6.485, 0.468, 10.342], [-5.052, 4.768, 10.616], [-5.071, 3.226, 10.638], [-1.556, 0.814, 11.186], [-1.574, 2.357, 11.21], [-0.141, 2.871, 11.487], [-7.872, 4.8, 11.59], [-4.564, 0.464, 11.998], [-4.41, 2.402, 12.228], [-2.525, 2.849, 12.325], [-2.693, 4.809, 12.519], [-7.312, 2.401, 13.241], [-7.469, 0.432, 13.417], [-5.581, 0.006, 13.573], [-5.466, 2.849, 13.822], [-2.12, 2.411, 14.195], [-1.877, 0.473, 14.273], [-0.439, 4.782, 14.551], [-0.455, 3.237, 14.602], [-4.881, 0.836, 15.227], [-4.91, 2.385, 15.19], [-3.506, 2.937, 15.412], [-3.208, 4.79, 15.547], [-7.909, 0.516, 15.892], [-7.768, 2.374, 16.137], [-5.882, 2.892, 16.307], [-6.158, 4.813, 16.353], [-1.666, 5.208, 18.916], [-0.321, 7.614, 19.043], [-4.328, 5.2, 18.953], [-2.989, 7.613, 18.878], [-6.964, 5.192, 19.064], [-5.641, 7.578, 18.462], [-3.005, 5.997, 21.226], [-1.68, 8.406, 21.238], [-5.639, 5.999, 21.25], [-4.334, 8.383, 21.184], [-0.333, 5.989, 21.248], [-6.958, 8.381, 21.247], [-1.662, 5.189, 23.506], [-0.332, 7.596, 23.506], [-4.321, 5.189, 23.506], [-2.992, 7.596, 23.506], [-6.98, 5.189, 23.506], [-5.651, 7.596, 23.506], [-2.991, 5.991, 25.877], [-1.662, 8.398, 25.877], [-5.651, 5.991, 25.877], [-4.321, 8.398, 25.877], [-0.332, 5.991, 25.877], [-6.98, 8.398, 25.877]]}, "run_times": ["search of a film's placings with PET-MAD (72 atoms): 118 s on 16 vCPUs (AMD EPYC).", "r²SCAN+rVV10 relaxation of a slab, 5 runs (24 to 72 atoms): 22 to 195 s each on 16 vCPUs (AMD EPYC, Intel Xeon).", "r²SCAN+rVV10 levels of a slab (72 atoms): 36 s on 16 vCPUs (AMD EPYC)."]}